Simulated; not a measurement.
{"fragment": "H2", "formula": "H2", "covered_by": "NH*, 8 in the cell, or 7.8 a nm²", "face": "Ir(111)", "about": "Part of a network of reactions for the thermal atomic layer deposition of Ir on itself. The slab was cut from the crystal at rev-vdW-DF2's lattice (a = 3.859 Å), and is 11.1 Å thick, with its lowest 67% of atoms held. In rev-vdW-DF2's tests of this slab with Cl, CO and an adatom, a finer k-mesh than the energies' moved an energy of adsorption by up to 0.02 eV (1.0%), a wider cell (where the site was the same) by 0.05 eV (2.3%), and more held layers by 0.06 eV (2.9%), where the percentages are of those energies' mean size.", "method": "Plane-wave PAW DFT in our DFT code. rev-vdW-DF2 made the structures and vibrations, from starts that learned potentials proposed, and r²SCAN+rVV10, optB88-vdW and RPBE are single points on those structures. optB88-vdW is close kin to rev-vdW-DF2, so their agreement shows little. RPBE has no dispersion, so it binds large fragments too weakly, to the slab and to each other. A star marks what is adsorbed. Energies are electronic, with no zero-point energy unless they say so. PET-MAD ran with D3 dispersion. The slab is Ir96, with its lowest 64 atoms held, in a cell of 1.03 nm² by 27.5 Å, with a dipole correction. Its k-mesh is 2×2 shifted for structures and 3×3 shifted for energies, which are extrapolated from a Gaussian smearing of 0.2 eV. Each energy had a search for lower electronic states. rev-vdW-DF2's also tested for a magnet, and the other methods have spin only where it found one. In a bond or a structure the slab's atoms are marked (s) and the layer's (l), and z is from the slab's highest atom under the layer alone. Atoms count as bonded within 1.22 times the sum of their covalent radii plus 0.1 Å, and hollows of different stacking aren't told apart. Wavenumbers are with the slab held still, so by the reduced mass the stretch of a bond to one of its atoms is too low, by up to about half where that atom is much the lighter. The layer is held still too, so the stretch of a heavy atom's bond to one of its light atoms can be several times too low. The layer's copies are spectators, and whatever the equation names is added to them. Every structure has that same count, which stay whole on the slab but are arranged anew, and its energy is taken against the layer alone, as its own search arranged it, which needn't be the lowest way. What is added can squeeze the spectators into the rest of a small cell, which can cost more than on a wide face at this coverage. Only a metal atom that is added, bare or in a complex, may bond to spectators, and not if one of its ligands is their like. Any other bond to one counts as another species, and so as another step. Whether such a layer would form, or last at a process's temperature, isn't tested here.", "the_layer_alone_in_rev-vdW-DF2": {"copies_by_their_bonds": {"N to 3 Ir": 8}}, "known_errors": ["Against 9 binding energies of H, O and small molecules on Ru, Rh and Ir, derived from measurements, the mean absolute error was 0.33 eV (29% of the mean size) in rev-vdW-DF2, 0.49 (43%) in r²SCAN+rVV10, 0.33 (29%) in optB88-vdW and 0.29 (25%) in RPBE. In rev-vdW-DF2, all of them were too strong. RPBE's error is mostly that of NH₃ and two alkanes, which it binds too weakly or not at all. In rev-vdW-DF2, 7 differences between them of over 0.2 eV (0.61 on average) were 25% off, and 100% had the right sign. So rev-vdW-DF2 missed our pass mark (0.2 eV and 25%, with differences under 50% off and 85% right in sign). Trends between faces are barely tested. No measured case had a halogen, a precursor or a large ligand, or was on Mo or a compound.", "That check is of clean faces. Among spectators only two values were checked, water's binding among O on Ru and CO's barrier to burning among O on Rh (with 0.44 of a layer, against the measured 0.5), and the mean absolute error was 0.18 eV (20% of the mean size) in rev-vdW-DF2, 0.33 (37%) in r²SCAN+rVV10, 0.18 (21%) in optB88-vdW and 0.27 (30%) in RPBE. These are too few for a pass.", "A lower arrangement may exist. A fragment that is no step's reactant has seldom had such a start.", "Of 161 random states and tops on covered faces, a search twice as long from another seed found one lower by over 0.1 eV for 29 (18%), by 1.12 eV at most, and only a higher one for 25. It found one for 1 of the 2 that had none.", "In 14 random cases with no spin in the narrower cells, VASP's r²SCAN+rVV10 gave the saddles' heights over their two ends within 0.008 eV of this program's on average (1.0% of their mean size), and 0.04 eV at worst."], "search": "The learned potential PET-MAD relaxed 56 starts, and then 32 changes to the lowest. The starts brought the free molecule down onto the layer or into a hole in it, or took its poses from the clean face, so a lower form may lie behind a barrier. Another learned potential relaxed the lowest again. DFT relaxed 5 of the proposed structures.", "reaction": "H2(g) → H2*", "its_energy_eV": {"covered": {"rev-vdW-DF2": -0.11, "r²SCAN+rVV10": -0.13, "optB88-vdW": -0.13, "RPBE": 0.0, "range": "0.13 eV, of values near zero (0.02 eV without RPBE)", "signs": "too near zero to tell"}, "clean": {"rev-vdW-DF2": -0.05, "r²SCAN+rVV10": -0.06, "optB88-vdW": -0.06, "RPBE": 0.02}}, "rise_from_the_clean_face_eV": {"rev-vdW-DF2": -0.07, "r²SCAN+rVV10": -0.08, "optB88-vdW": -0.07, "RPBE": -0.02, "range": "0.06 eV, of values near zero (0.01 eV without RPBE)", "signs": "too near zero to tell"}, "in_rev-vdW-DF2": {"bonded": "it lies clear of the slab", "bonded_on_the_clean_face": "no bond to the slab", "bonds_to_the_slab_Å": "none, and the nearest contact is 3.27 Å", "own_bonds_Å": {"H1–H2": 0.76}, "bader_charge_e": -0.02, "bader_charges_e": {"H1": -0.05, "H2": 0.03}, "work_function_eV": {"the_layer_alone": 2.98, "with_it": 3.03}, "wavenumbers_cm-1": "87 105 188 350 384 4174", "to_the_nearest_spectators_Å": ["H2–H(l) 2.71", "H2–H(l) 2.73", "H2–H(l) 2.91"], "structure_Å": "H1 0.00 0.00 3.62; H2 -0.03 -0.01 2.86; H(l) 1.35 2.22 2.18; H(l) -2.66 -0.14 2.16; H(l) 2.79 -0.14 2.16"}, "run_times": ["a search for a fragment's layers with the learned potential PET-MAD (136 atoms): 1,955 s on 16 vCPUs (AMD EPYC).", "anneals by molecular dynamics, and relaxations with a learned potential, and not DFT (112 atoms): 103 s on one shared H100.", "relaxations with a learned potential, and not DFT, 2 runs (112 to 114 atoms): 1 s each on one shared H100.", "rev-vdW-DF2 relaxation of a slab in our DFT code, 10 runs (112 to 114 atoms): 49 to 512 s each on 16 vCPUs (AMD EPYC, Intel Xeon).", "rev-vdW-DF2 single point on a slab in our DFT code, with a search for lower electronic states, 5 runs (112 to 114 atoms): 69 to 1,445 s each on 16 vCPUs (AMD EPYC, Intel Xeon).", "a search for a fragment's poses with the learned potential PET-MAD (98 atoms): 132 s on 16 vCPUs (AMD EPYC).", "a search for a fragment's poses among spectators with the learned potential PET-MAD (114 atoms): 261 s on 16 vCPUs (AMD EPYC).", "r²SCAN+rVV10 single point on a slab in our DFT code, with a search for lower electronic states, 3 runs (112 to 114 atoms): 229 to 358 s each on 16 vCPUs (AMD EPYC, Intel Xeon).", "optB88-vdW single point on a slab in our DFT code, with a search for lower electronic states, 3 runs (112 to 114 atoms): 57 to 174 s each on 16 vCPUs (AMD EPYC, Intel Xeon).", "RPBE single point on a slab in our DFT code, with a search for lower electronic states, 3 runs (112 to 114 atoms): 44 to 58 s each on 16 vCPUs (AMD EPYC).", "rev-vdW-DF2 force constants of an adsorbate by finite differences in our DFT code (114 atoms): 243 s on 16 vCPUs (AMD EPYC)."]}